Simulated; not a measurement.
{"formula": "Dy2OS2", "space_group": "P2_1/c", "property": "doping limits", "method": {"name": "r²SCAN supercells of the charged native defects, at one k-point, corrected for their size, and set against HSE06's band edges", "program": "VASP 6.6.1, with our DFT code for the band edges and the permittivity, and pydefect 0.10.1 for the correction", "known_error": "Where two crystals' limits differed by 0.75 eV or more, the one with the lower value had reached the higher measured carrier density in 26 of 26 p-type pairs, mostly against three oxides, and 36 of 47 n-type ones, and in wide gaps the limits can be too hopeful by 0.7 eV or more."}, "notes": ["The limits are from vacancies of Dy, O and S; interstitial Dy, O and S; the antisites O on Dy, S on Dy, Dy on O and Dy on S. Net charges are in brackets, with any spin. With its electrons paired, each is taken at its usual charges, or, if it has none, at growing charges of both signs, up to one that is too great for it, and beyond 4 only as far as its ions' full charges lead. Unpaired electrons are tried where one of those states has a level for them. A listed state needn't be the defect's stable one anywhere in the gap, and at a high charge may include carriers that the host traps beside it. The supercell has 60 atoms, and its images lie 9.7 Å apart. There, at one mean-value k-point, away from Γ, VASP relaxed 120 defect structures with PBEsol, and then, with r²SCAN, each defect's best at each charge that it held. A relaxation stops, often at its first step in the second functional, once it is predicted to gain under 4 meV more in the first or 8 meV in the second, and that gain is counted. One that runs out of steps may have up to 50 meV left. The size correction (after Kumagai and Oba) uses a static permittivity of 15.8 to 16.8 by axis.", "A limit is the Fermi level at which the first of these native defects costs nothing, and says nothing of whether a dopant dissolves or is shallow.", "The remaining notes are on the crystal's structure and ground state.", "Dy is calculated as trivalent, with its 4f electrons held in the core, so their moment and levels are left out. Its PAW file is pslibrary's, regenerated with an added f projector that was set by agreement with VASP.", "The gap in r²SCAN is usually too narrow, but the 4f levels that are left out, above all Pr's and Tb's, can really lie inside a wide gap, and make the real one narrower still."], "caution": "Some of these results are doubtful; see the notes after them.", "values": {"host_band_gap_eV": 3.54, "p_type_limit_above_valence_band_eV": 0.13, "n_type_limit_below_conduction_band_eV": -0.11, "growth_for_these_limits": "the best for each doping"}, "structure": {"cell": {"a": 8.256, "b": 6.879, "c": 6.849, "beta": 99.44}, "sites": [["Dy", "4e", 0.0763, 0.1434, 0.3218], ["Dy", "4e", 0.3613, 0.5539, 0.2497], ["O", "4e", 0.1166, 0.0871, 0.6498], ["S", "4e", 0.1801, 0.6344, 0.5754], ["S", "4e", 0.4236, 0.2229, 0.4697]], "relaxed_in": "r²SCAN", "starting_structure": "a measured one from the Crystallography Open Database"}, "ground_state": {"method": "r²SCAN", "program": "our DFT code", "energy_above_hull_meV_per_atom": 9, "magnetic_order_without_4f_moments": "none"}, "notes_on_the_results": {"notes": ["Aligned by the mean electrostatic potential, HSE06's valence-band top lies 0.41 eV below r²SCAN's, and its conduction-band bottom 0.18 eV above r²SCAN's, whose gap is 2.96 eV with the supercell's settings. The 4f electrons of Dy are held in the core, so any band edge, level or trapping that they would bring is left out. The chemical potentials are bounded by the crystal's competing phases, calculated in our DFT code with r²SCAN at 0 K, and by O₂ at 1000 K and 1 bar, with free energies from CODATA and the NIST-JANAF tables. Any lower form of its own formula is ignored. These energies put the crystal 9 meV per atom above its competing phases of other formulas, which is within the functional's error, so it is taken as level with them, which narrows the chemical potentials' range or fixes them.", "p-type limit: 0.13 eV, counted from the valence-band top into the gap. With the Fermi level there, the O vacancy (2+) costs nothing. The mean of this limit and that from DD-RSH-CAM's edge is too near zero to tell whether p-type doping is hindered. This is with chemical potentials, counted from the elements at 0 K, of −5.96 eV for Dy, −2.91 eV for O and −0.05 eV for S, in equilibrium with solid Dy₂O₂S from the Materials Project, solid Dy₂S₃ (structure by analogy) and solid Dy₆S₁₁ (structure by analogy). The limit depends on how stable solid Dy₂S₃ and solid Dy₆S₁₁ really are, for which only a predicted structure was used.", "In that growth, with the Fermi level at the valence-band top, the formation energies, in the order in which the donors would pin it, are −0.25 eV for the O vacancy (2+), −0.20 eV for the S vacancy (2+), 1.49 eV for S on Dy (3+), 2.17 eV for S on Dy (4+, spin 1/2), 2.71 eV for Dy on S (5+), 3.03 eV for O on Dy (4+, spin 1/2), 4.30 eV for Dy on O (5+), 3.90 eV for Dy on S (4+, spin 1/2), 3.00 eV for O on Dy (3+), 3.07 eV for interstitial Dy (3+), 2.17 eV for S on Dy (2+, spin 1/2), 5.40 eV for Dy on O (4+, spin 1/2), 1.52 eV for the O vacancy (+, spin 1/2), 3.10 eV for O on Dy (2+, spin 1/2), 1.88 eV for S on Dy (+), 1.92 eV for the S vacancy (+, spin 1/2), 5.96 eV for Dy on S (3+, spin 1), 7.02 eV for Dy on O (3+), 5.24 eV for interstitial Dy (2+, spin 1/2), 8.10 eV for Dy on S (2+, spin 1/2), 4.20 eV for O on Dy (+), 8.52 eV for Dy on O (2+, spin 1/2), 10.88 eV for Dy on S (+) and 11.16 eV for Dy on O (+, spin 1). Where a defect costs more at a greater charge, by these energies it never takes that charge with the Fermi level in the gap. Around the O vacancy (2+), its 4 nearest Dy (at first 2.24 to 2.28 Å away) move about 0.25 Å outwards.", "n-type limit: −0.11 eV, counted from the conduction-band bottom into the gap, and so inside the band. Only with the Fermi level there would the Dy vacancy (3−) cost nothing. In a gap this wide, the error in that edge leaves it open whether n-type doping is hindered. This is with chemical potentials, counted from the elements at 0 K, of −2.09 eV for Dy, −5.49 eV for O and −2.63 eV for S, in equilibrium with solid Dy₂O₂S from the Materials Project, solid Dy₂S₃ (structure by analogy) and solid Dy₅S₇ from the Materials Project. The limit depends on how stable solid Dy₂S₃ really is, for which only a predicted structure was used.", "In that growth, with the Fermi level at the conduction-band bottom, the formation energies, in the order in which the acceptors would pin it, are 0.32 eV for the Dy vacancy (3−), 1.72 eV for O on Dy (5−), 0.90 eV for interstitial O (2−), 3.10 eV for S on Dy (5−), 3.72 eV for O on Dy (4−, spin 1/2), 3.86 eV for S on Dy (4−, spin 1/2), 2.05 eV for interstitial S (2−), 3.03 eV for the Dy vacancy (2−, spin 1/2), 4.66 eV for O on Dy (3−), 5.02 eV for S on Dy (3−), 7.76 eV for Dy on S (3−), 7.82 eV for Dy on O (3−, spin 1), 5.82 eV for S on Dy (2−, spin 1/2), 3.19 eV for interstitial S (−, spin 1/2), 3.31 eV for interstitial O (−, spin 1/2), 6.74 eV for O on Dy (2−, spin 1/2), 7.65 eV for Dy on O (2−, spin 1/2), 6.67 eV for S on Dy (−), 7.06 eV for Dy on S (−), 7.66 eV for Dy on O (−, spin 1) and 9.74 eV for O on Dy (−). Where a defect costs more at a greater charge, by these energies it never takes that charge with the Fermi level in the gap. Around the Dy vacancy (3−), its 3 nearest O (at first 2.25 to 2.28 Å away) move about 0.25 Å outwards.", "HSE06 often falls short in a gap this wide. DD-RSH-CAM, a hybrid whose exact exchange follows the crystal's screening in r²SCAN, puts the band edges 4.0 eV apart, by our DFT code and without spin–orbit coupling. In oxides that is often 0.5 eV or more too wide. With its edges in place of HSE06's, the same defects would give a p-type limit of 0.36 eV and an n-type limit of 0.07 eV. In our tests on four oxides and nitrides, published n-type limits lay within about 0.2 eV of DD-RSH-CAM's, and three p-type ones between the two hybrids'.", "The S vacancy (2−), the S vacancy (−), Dy on O (4−) and Dy on S (2−) are left out, since each doesn't hold that charge here, and gives electrons to the conduction band or to distant atoms. Whether a defect holds a charge was tested only in PBEsol or r²SCAN, so a state that is left out might be held with the Fermi level between r²SCAN's band edge and HSE06's. The n-type limit lies beyond r²SCAN's own band edge, so such a state could pin the Fermi level sooner. A hole or an electron in a wide orbital that is made of a band's own states is taken to move with that band's edge from r²SCAN to HSE06. The formation energies above include that change, which is 0.41 eV for S on Dy (2+, spin 1/2), 0.41 eV for S on Dy (4+, spin 1/2), 0.18 eV for Dy on O (−, spin 1), 0.36 eV for Dy on O (3−, spin 1), 0.36 eV for Dy on O (2−, spin 1/2) and 0.36 eV for Dy on S (3−)."]}, "run_times": {"this_property": ["Our DFT code, r²SCAN single point (20 atoms, 30 k-points): 12 s on 4 vCPUs (AMD EPYC).", "Our DFT code, HSE06 single point with band energies (20 atoms, 30 k-points, bands at 1 k-point): 2.5 min on 16 vCPUs (AMD EPYC).", "Our DFT code, r²SCAN single point with band energies (20 atoms, 54 k-points, bands at 4 k-points): 19 s on 4 vCPUs (AMD EPYC).", "Our DFT code, r²SCAN DFPT Γ-point phonons, permittivity and Born charges with their ground state (20 atoms, 30 k-points, 288-point k-mesh for the field's response in a reduced basis): 11 min on 16 vCPUs (AMD EPYC).", "pydefect, finite-size charge corrections, 174 runs: 1 to 4 s each on 4 vCPUs, summing to 7.5 min.", "Our DFT code, r²SCAN DFPT permittivity and Born charges with their ground state (20 atoms, 30 k-points, 288-point k-mesh for the field's response in a reduced basis): 7.2 min on 16 vCPUs (AMD EPYC).", "Our DFT code, RPA@r²SCAN dielectric matrix at one q-point with its ground state (20 atoms, 2 k-points, 1,601 empty bands, 150 eV screening cutoff): 56 s on 16 vCPUs (AMD EPYC).", "Our DFT code, DD-RSH-CAM single point (20 atoms, 30 k-points): 2.6 min on 16 vCPUs (AMD EPYC).", "Our DFT code, DD-RSH-CAM's screened stand-in single point with band energies (20 atoms, 30 k-points, bands at 1 k-point): 3.1 min on 16 vCPUs (AMD EPYC).", "Its runs, timed or not, include those on the perfect crystal, and any on an element, but not those behind its hull of competing phases."]}}